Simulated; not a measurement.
{"formula": "CdS", "space_group": "P6_3mc", "property": "surface energy and band edges", "of": {"face": "(1 1 -2 0)", "termination": "CdS, with CdS at 2.07 Å beneath it as cut"}, "method": {"name": "r²SCAN+rVV10 on a slab, with HSE06 for the band edges that are marked so", "program": "dft", "known_error": "In our tests on ten faces, ionisation energies were on average 0.4 eV off in HSE06 and 0.8 in r²SCAN, and up to 1.1 and 1.7 too low (MgO), and seven faces' affinities 0.3 and 0.4 eV off on average, and up to 0.9 and 1.2; the surface energy is untested."}, "notes": ["The cut breaks 8.3 Cd–S (2.53 Å) bonds per nm², for the two new faces together.", "The slab is bare and stoichiometric. A learned potential (PET-OMat) chose its cut and starting positions, from which r²SCAN+rVV10 relaxed it, with its middle held. A reconstruction may have been missed.", "The remaining notes are on the crystal's structure and ground state.", "The gap in r²SCAN+rVV10 is typically 20 to 30% too narrow, by our tests."], "structure": {"cell": {"a": 4.146, "c": 6.731}, "sites": [["Cd", "2b", "1/3", "2/3", 0], ["S", "2b", "1/3", "2/3", 0.3773]], "relaxed_in": "r²SCAN+rVV10", "starting_structure": "a measured one from the Crystallography Open Database", "slab": {"atoms": 40, "thickness_A": 20.7, "surface_cell": {"a": 6.73, "b": 7.18, "gamma": 90.0}}}, "values": {"surface_energy_J_per_m2": 0.54, "ionisation_energy_eV": 6.28, "electron_affinity_eV": 4.67, "ionisation_energy_hse06_eV": 6.65, "electron_affinity_hse06_eV": 4.42, "gap_at_face_eV": 1.61, "tensile_surface_stress_averaged_over_directions_N_per_m": 0.2, "outer_atoms_move_out_from_slab_middle_A": {"Cd": -0.45, "S": 0.15}}, "measured": ["The measured electron affinity is 4.8 ± 0.3 eV, by photoemission, on a single crystal cleaved in high vacuum (Kindig and Spicer, Physical Review, 1965).", "A measured value depends on the face, and on how clean and flat the surface was.", "Measured on CdS (P63mc): electron affinity 4.8 eV (single crystal, photoemission).", "Measured on CdS (wurtzite, P63mc): electron affinity 4.73 eV.", "Measured on CdS (P63mc): electron affinity 4.5 eV.", "Measured on CdS (P63mc): ionisation energy 7.21 eV.", "Measured on CdS (P63mc): ionisation energy 7.26 eV (photoemission)."], "ground_state": {"method": "r²SCAN+rVV10", "program": "dft", "energy_above_hull_meV_per_atom": 0, "magnetic_order": "none"}, "run_times": {"this_property": ["The learned potential PET-OMat, screening and relaxations of candidate slabs, 3 runs (at most 128 atoms): from 27 s (1 face) to 2.7 min (12 faces) on 16 vCPUs (AMD EPYC), summing to 3.8 min.", "r²SCAN+rVV10 relaxation in a fixed cell, 6 runs (cell with vacuum): from 22 s (16 atoms, 12 k-points, 3 steps) to 6.2 min (48 atoms, 6 k-points, 4 steps) on 16 vCPUs, summing to 16 min.", "r²SCAN+rVV10 single point, 9 runs: from 5 s (4 atoms, 105 k-points) to 3.0 min (32 atoms, 4 k-points, cell with vacuum) on 4 vCPUs, summing to 11 min.", "r²SCAN+rVV10 single point, 3 runs (cell with vacuum): from 54 s (32 atoms, 6 k-points) to 79 s (40 atoms, 9 k-points) on 16 vCPUs, summing to 3.5 min.", "r²SCAN+rVV10 single point with band energies, 3 runs (cell with vacuum): from 72 s (40 atoms, 9 k-points, bands at 16 k-points) to 5.0 min (48 atoms, 6 k-points, bands at 14 k-points) on 16 vCPUs, summing to 7.9 min.", "r²SCAN+rVV10 single point with band energies, 2 runs (4 atoms, bands at 1 k-point): 3 s (75 k-points) and 4 s (144 k-points) on 4 vCPUs (AMD EPYC).", "HSE06 single point, 4 runs: from 19 s (4 atoms, 144 k-points) to 16 min (32 atoms, 4 k-points, cell with vacuum) on 16 vCPUs, summing to 25 min.", "Together these used 16 vCPU-hours.", "These runs were for 3 cuts of its faces together."]}}